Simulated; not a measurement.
{"formula": "SmCrO3", "space_group": "Pnma", "property": "relaxed structure and ground state", "method": {"name": "PBEsol", "program": "our DFT code", "in_general": "The crystal is relaxed with density functional theory in our DFT code, a plane-wave PAW code, using PBEsol, a GGA functional, with spin. DFT starts from a learned potential's guess (PET-MAD or PET-OMat) where that lies near the starting structure, and from the starting structure too where the guess goes far. A few collinear magnetic orders are tried wherever a moment survives, and the relaxation keeps the starting symmetry unless such an order lowers it. All this is at 0 K, for perfectly ordered crystals, without zero-point energy, spin–orbit coupling, a Hubbard U or long-range dispersion forces.", "caveats": ["Sm's empty 4f level may really lie below the conduction band, and narrow the gap.", "Holding 4f in the core can leave false steps in formation energy against La and Lu, which keep it in the valence. We haven't measured them in PBEsol. A frozen 4f shell overstates the lanthanides' contraction. In our r²SCAN tests against measured cells, insulators' volumes were typically 2% too large with Pr or Nd and 1 to 2% too small with Dy to Tm, against 0.5% too large with Y, La or Lu.", "Our PAW files hold the 4f electrons of Sm in the core, as those of a trivalent ion, so its 4f moments and levels are left out unless a method treats that shell by name."]}, "notes": ["Sm is calculated as trivalent, with its 4f electrons held in the core, so their moment and levels are left out. Its PAW file is pslibrary's, regenerated by Quantum ESPRESSO 7.5's atomic code with an added f projector that was set by agreement with VASP.", "Holding 4f in the core can leave false steps in formation energy against La and Lu, which keep it in the valence. We haven't measured them in PBEsol. A frozen 4f shell overstates the lanthanides' contraction. In our r²SCAN tests against measured cells, insulators' volumes were typically 2% too large with Pr or Nd and 1 to 2% too small with Dy to Tm, against 0.5% too large with Y, La or Lu. Sm's empty 4f level may really lie below the conduction band, and narrow the gap."], "values": {"volume_Å3_per_atom": 11.02, "density_g_per_cm3": 7.55, "formation_energy_eV_per_atom": -2.83, "band_gap_eV": 1.36, "least_direct_gap_eV": 1.37, "magnetic_order_without_4f_moments": "antiferromagnetic", "net_spin_moment_without_4f_moments_μB_per_formula_unit": 0.0, "largest_atomic_spin_moment_without_4f_moments_μB": 2.18}, "structure": {"cell": {"a": 5.498, "b": 7.575, "c": 5.29}, "sites": [["Sm", "4c", 0.0588, 0.25, 0.4857], ["Cr", "4a", 0, 0, 0], ["O", "4c", 0.4779, 0.25, 0.5871], ["O", "8d", 0.2055, 0.5458, 0.7023]], "relaxed_in": "PBEsol", "starting_structure": "a calculated one from the Materials Project", "before_relaxation": {"space_group": "Pnma", "cell": {"a": 5.547, "b": 7.654, "c": 5.352}, "sites": [["Sm", "4c", 0.058, 0.25, 0.4856], ["Cr", "4a", 0, 0, 0], ["O", "4c", 0.474, 0.25, 0.5926], ["O", "8d", 0.2038, 0.5486, 0.7014]]}}, "notes_on_the_results": {"notes": ["Relaxed SmCrO₃: space group Pnma, 20 atoms in the primitive cell, 11.02 Å³ per atom, 7.55 g/cm³", "Neighbours: Sm has 8 O at 2.30 to 2.64 Å [1 more O at 3.06 Å]. Cr has 6 O (2 at 1.95 and 4 at 1.97 Å) [CrO₆ octahedron]. O1 has 2 Cr at 1.95 Å (152° apart) and 2 Sm at 2.30 and 2.37 Å. O2 has 2 Cr at 1.97 Å (151° apart) and 3 Sm (1 at 2.34, 1 at 2.51 and 1 at 2.64 Å). The shortest Sm–Cr distance is 3.08 Å, Sm–Sm 3.71 Å and Cr–Cr 3.79 Å.", "Formation energy: −2.830 eV per atom, from rhombohedral Sm (space group R-3m), bcc Cr (space group Im-3m) and O₂ molecules.", "Magnetism: antiferromagnetic, with no net moment. Spins are opposed in all of the Cr–Cr pairs at 3.79 Å and in all at 3.81 Å. The spins form alternating (110) layers, 2.2 Å apart. The pairs that O bridges at over 140° are Cr–O–Cr at 3.79 Å (152°) and 3.81 Å (151°), all opposed. The moments within atomic spheres, whose radii are about 0.4 of each atom's shortest bond and so grow with it, are Cr ±2.18 μB. Sm's 4f moment is left out, since its 4f electrons are held in the core.", "This is the lowest state found from 18 collinear starts. On the structure relaxed from parallel spins, rougher runs with fewer k-points give the states these energies in meV per Cr, by the share of Cr–Cr pairs that are opposed: this order (all at 3.80 Å, all at 3.83 Å and none at 5.30 Å), −75; half at 3.80 Å, all at 3.83 Å and none at 5.30 Å, −62; all at 3.80 Å, half at 3.83 Å and all at 5.30 Å, −55; all at 3.80 Å, half at 3.83 Å and none at 5.30 Å, −53; parallel, 0. With each relaxed and with the full k-points, this state lies 83 meV per Cr below parallel spins. The list leaves out further states, from −52 up.", "Band gap (PBEsol): 1.36 eV, indirect, from the zone-boundary point k = (0.5, 0, 0.5) to Γ. The least direct gap is 1.37 eV, at Γ. Here k is in the reciprocal axes of the conventional cell."]}, "run_times": {"this_calculation": ["The learned potential PET-OMat, first guess at the structure, which DFT may not use (20 atoms): 10 s on 4 vCPUs (AMD EPYC).", "Our DFT code, PBEsol single point, 16 runs: from 6 s (20 atoms, 72 k-points, light settings) to 65 s (40 atoms, 36 k-points, spin-polarised, light settings) on 4 vCPUs, summing to 6.9 min.", "Our DFT code, PBEsol single point, 8 runs (spin-polarised): from 7 s (20 atoms, 72 k-points, light settings) to 28 s (20 atoms, 200 k-points) on 16 vCPUs, summing to 1.8 min.", "Our DFT code, PBEsol relaxation, 3 runs (spin-polarised): from 31 s (20 atoms, 90 k-points, 7 steps) to 50 s (40 atoms, 24 k-points, 6 steps) on 16 vCPUs, summing to 2.0 min.", "Our DFT code, PBEsol single point with band energies, 4 runs (20 atoms, 200 k-points, spin-polarised): from 23 s (bands at 15 k-points) to 37 s (bands at 101 k-points) on 16 vCPUs (Intel Xeon), summing to 2.0 min.", "Together these used 2.0 vCPU-hours."]}}